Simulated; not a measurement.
{"formula": "Y2Si", "space_group": "P-62m", "property": "a calculation that gave no result", "of": {"calculation": "magnetocrystalline anisotropy", "settings": {"functional": "r2SCAN", "self-consistent": false}}, "method": {"name": "magnetocrystalline anisotropy, for the crystal as relaxed in r²SCAN", "program": "dft"}, "notes": ["The remaining notes are on the crystal's structure and ground state.", "r²SCAN can give a metal moments that are too large, or that the real one lacks, and can choose the wrong order."], "structure": {"cell": {"a": 7.886, "c": 4.249}, "sites": [["Y", "3f", 0.4094, 0, 0], ["Y", "3g", 0.7454, 0, 0.5], ["Si", "1a", 0, 0, 0], ["Si", "2d", "1/3", "2/3", 0.5]], "relaxed_in": "r²SCAN", "starting_structure": "a calculated one from the Open Quantum Materials Database"}, "ground_state": {"method": "r²SCAN", "program": "dft", "energy_above_hull_meV_per_atom": 35, "magnetic_order": "ferromagnetic"}, "notes_on_the_results": {"notes": ["The anisotropy is not settled, since the spins' response to spin–orbit coupling could not be solved."]}, "run_times": {"this_calculation": ["r²SCAN single point with force-theorem magnetic anisotropy, stopped by an error (9 atoms, 225 k-points, spin-polarised): 41 s on 16 vCPUs (AMD EPYC)."]}}